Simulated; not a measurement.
{"formula": "OsOF3", "space_group": "Cmcm", "property": "Bader charges", "method": {"name": "r²SCAN+rVV10, with Bader's analysis of the density", "program": "our DFT code", "known_error": "In our tests on over 100 crystals, our DFT code's and VASP's mean charges of an element differed by 0.01 e in the median, and by about 0.3 e at most, in perchlorates, where our DFT code's match a calculation with all the electrons."}, "notes": ["Sites are numbered by element in the order of the structure's list, and are given only where an element's atoms differ by 0.05 e or more.", "A Bader charge is not an oxidation state: in a salt it's usually smaller, and in an alloy it also counts how the atoms share the space.", "Our own script averages the atoms' charges, and gives any maximum of the density on a bond between two like atoms of a non-metal or metalloid to those atoms.", "The values leave out spin–orbit coupling.", "The remaining notes are on the crystal's structure and ground state.", "Without a U, the gap in r²SCAN+rVV10 of a compound with moments on an open d shell can be several times too narrow.", "With spin–orbit coupling a gap in r²SCAN+rVV10 is usually too narrow, so it needn't be nearer the real one than the gap without.", "The magnetic orders were compared without spin–orbit coupling, which is strong on Os, and can change which is lowest.", "r²SCAN+rVV10 can choose the wrong magnetic order, or give one to a crystal that really has none."], "caution": "The crystal's structure or ground state is in some doubt; see the notes after the results.", "values": {"mean_charges_e": {"Os": 2.64, "O": -0.81, "F": -0.61}, "charges_of_unlike_sites_e": {"F1": -0.65, "F2": -0.59}, "mean_basin_volumes_Å3": {"Os": 10.4, "O": 11.2, "F": 12.1}}, "structure": {"cell": {"a": 7.956, "b": 5.393, "c": 5.384}, "sites": [["Os", "4c", 0, 0.2224, 0.25], ["O", "4a", 0, 0, 0], ["F", "4b", 0, 0.5, 0], ["F", "8g", 0.2356, 0.2601, 0.25]], "relaxed_in": "r²SCAN+rVV10", "starting_structure": "a calculated one from the Open Quantum Materials Database"}, "ground_state": {"method": "r²SCAN+rVV10", "program": "our DFT code", "energy_above_hull_meV_per_atom": 18, "magnetic_order": "antiferromagnetic"}, "notes_on_the_results": {"notes": ["The remaining notes are on the crystal's structure and ground state.", "The crystal lies 18 meV per atom above another structure of this formula, one built by analogy with a form of NbOF₃, in space group P2_12_12_1."]}, "run_times": {"this_property": ["Our DFT code, r²SCAN+rVV10 single point with Bader charges (20 atoms, 192 k-points, spin-polarised): 56 s on 16 vCPUs (Intel Xeon)."]}}